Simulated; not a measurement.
{"formula": "Sr2V2O7", "space_group": "P-1", "property": "Seebeck coefficient against doping and temperature", "of": {"carriers": "holes"}, "method": {"name": "Boltzmann equation at a constant relaxation time, on r²SCAN's bands with spin–orbit coupling", "program": "The DFT code and BoltzTraP2 26.3.1", "known_error": "In our only tests with gaps over 1 eV in r²SCAN, on three oxides and TiCoSb, whose gaps reach 2.2 eV, it fell short of all 14 measured coefficients, typically by a third. Our checks add no k-points between the lines that a note describes, so a value can occasionally be off by several times what they show, above all where many bands cross near an edge, as in a supercell."}, "notes": ["Each mass is that of one parabolic band with as many holes and the same conductivity or Seebeck coefficient.", "The values without an axis are for grains of all orientations side by side. In so low a symmetry the axes are the conductivity's principal ones, which are found anew at each doping and temperature.", "While one sign of carrier conducts, the coefficient depends on how the relaxation time changes with energy, and not on its length. The second set of values has scattering in proportion to the density of states, which in doped crystals missed measurements by more, nearly always falling short, and sometimes had the wrong sign.", "Doping only moves the Fermi level in the static crystal's bands, which is crude at 10²¹ per cm³. Phonon drag and polarons are left out, and whether the crystal can be so doped or so heated isn't calculated.", "The remaining notes are on the crystal's structure and ground state.", "In our tests on thirteen oxides of pentavalent V, the gap in r²SCAN was from 13% narrower than the measured one to 30% wider, and more often wider."], "caution": "Some of these results are doubtful; see the notes after them.", "structure": {"cell": {"a": 7.052, "b": 7.1, "c": 12.979, "alpha": 99.2, "beta": 93.59, "gamma": 90.88}, "sites": [["Sr", "2i", 0.0751, 0.3421, 0.3444], ["Sr", "2i", 0.2472, 0.7336, 0.1535], ["Sr", "2i", 0.3291, 0.2859, 0.6389], ["Sr", "2i", 0.3656, 0.8738, 0.8621], ["V", "2i", 0.158, 0.8189, 0.4173], ["V", "2i", 0.165, 0.196, 0.0891], ["V", "2i", 0.2203, 0.3987, 0.8909], ["V", "2i", 0.4453, 0.8023, 0.6133], ["O", "2i", 0.0089, 0.3266, 0.5455], ["O", "2i", 0.0074, 0.8717, 0.8406], ["O", "2i", 0.0495, 0.971, 0.3506], ["O", "2i", 0.0731, 0.2827, 0.9723], ["O", "2i", 0.0742, 0.4341, 0.7887], ["O", "2i", 0.3003, 0.6748, 0.3406], ["O", "2i", 0.3013, 0.3629, 0.1652], ["O", "2i", 0.3026, 0.6586, 0.6706], ["O", "2i", 0.3043, 0.9363, 0.5305], ["O", "2i", 0.309, 0.0093, 0.0533], ["O", "2i", 0.3133, 0.6032, 0.9576], ["O", "2i", 0.3843, 0.3182, 0.4507], ["O", "2i", 0.3912, 0.2526, 0.8405], ["O", "2i", 0.4586, 0.0338, 0.29]], "relaxed_in": "r²SCAN", "starting_structure": "a calculated one from the Materials Project"}, "values": {"net_doping_per_cm3": [1e+18, 1e+19, 1e+20, 1e+21], "seebeck_coefficient_microvolt_per_K": {"300 K": [761, 563, 366, 178], "600 K": [836, 638, 440, 244], "900 K": [866, 668, 470, 271]}, "seebeck_coefficient_with_scattering_by_density_of_states_microvolt_per_K": {"300 K": [757, 559, 362, 181], "600 K": [825, 627, 429, 232], "900 K": [855, 657, 458, 260]}, "seebeck_coefficient_by_axis_microvolt_per_K": {"best conducting": {"300 K": [748, 549, 351, 160], "600 K": [816, 618, 420, 228], "900 K": [874, 675, 477, 280]}, "second": {"300 K": [790, 592, 395, 208], "600 K": [853, 654, 456, 252], "900 K": [850, 652, 453, 253]}, "third": {"300 K": [746, 548, 350, null], "600 K": [null, null, null, null], "900 K": [null, null, null, null]}}, "conductivity_over_relaxation_time_1e18_per_ohm_m_s": {"300 K": [0.00082, 0.0082, 0.081, 0.71], "600 K": [0.00064, 0.0064, 0.063, 0.61], "900 K": [0.00055, 0.0055, 0.055, 0.53]}, "conductivity_over_relaxation_time_by_axis_1e18_per_ohm_m_s": {"best conducting": {"300 K": [0.0013, 0.013, 0.13, 1.1], "600 K": [0.00088, 0.0088, 0.087, 0.81], "900 K": [0.00073, 0.0073, 0.073, 0.72]}, "second": {"300 K": [0.00081, 0.0081, 0.08, 0.75], "600 K": [0.00077, 0.0077, 0.077, 0.76], "900 K": [0.00066, 0.0066, 0.065, 0.63]}, "third": {"300 K": [0.00033, 0.0033, 0.032, null], "600 K": [null, null, null, null], "900 K": [null, null, null, null]}}, "fermi_level_below_the_valence_band_top_eV": {"300 K": [-0.18, -0.12, -0.06, 0.01], "600 K": [-0.41, -0.29, -0.17, -0.04], "900 K": [-0.65, -0.47, -0.29, -0.1]}, "conductivity_mass_in_electron_masses": {"300 K": [34, 34, 35, 40], "600 K": [44, 44, 45, 46], "900 K": [51, 51, 52, 53]}, "seebeck_mass_in_electron_masses": {"300 K": [8.0, 8.0, 7.9, 7.9], "600 K": [7.1, 7.1, 7.1, 7.0], "900 K": [6.0, 6.0, 6.0, 5.8]}, "highest_power_factor_over_relaxation_time_1e10_W_per_m_K2_s": {"300 K": 2.2, "600 K": 3.6, "900 K": 3.9}, "doping_at_that_power_factor_per_cm3": {"300 K": 1e+21, "600 K": 1e+21, "900 K": 1e+21}, "seebeck_coefficient_at_that_power_factor_microvolt_per_K": {"300 K": 178, "600 K": 244, "900 K": 271}, "gap_of_these_bands_eV": 3.82}, "ground_state": {"method": "r²SCAN", "program": "dft", "energy_above_hull_meV_per_atom": 0, "magnetic_order": "none"}, "notes_on_the_results": {"notes": ["The holes are so heavy that they may hop rather than move in bands, which the calculation assumes.", "The bands have a gap of 3.82 eV, against a gap of 3.82 eV without spin–orbit coupling.", "The sums count the calculated bands' states within 1.2 eV of the band edges, with BoltzTraP2's limit on the Fermi function's argument (fd._FD_XMAX) set to 60. For the second set, our script finds the mean squared velocity at each energy in bins of 0.005 meV, on up to eight randomly shifted k-meshes.", "BoltzTraP2 interpolated the bands from 292 k-points that symmetry leaves distinct, and misses further points near the edges by about 2 meV. The crystal's lattice planes lie up to 12.8 Å apart, so each k-point near a band edge was put on a line of 16 across the zone, at right angles to those planes. As a check, the sums were repeated with lines of half as many, and with a Fourier series that is smoother from one line to the next, each time with other random shifts. That changes the given tables of Seebeck coefficients and conductivities by 5% or less, with a coefficient's size taken as at least 86 μV/K and at most 500. Any that it changes by over 5%, or doesn't give, is null, as is an axis's coefficient wherever its conductivity is. So is any mass or power factor that rests on one, or itself changes by over 10%, or whose best doping isn't settled.", "The highest power factor is sought among the dopings of 10¹⁷ to 10²¹ per cm³ that give the coefficient the carriers' own sign, and leave the Fermi level within 0.5 eV of the gap. At 300, 600 and 900 K it is still rising at one of those limits."]}, "run_times": {"this_property": ["r²SCAN+SOC single point with band energies, 2 runs (44 atoms, 18 k-points): 98 s (bands at 38 k-points) and 1.8 min (bands at 40 k-points) on 16 vCPUs (AMD EPYC).", "r²SCAN+SOC single point with band energies, 3 runs (44 atoms, 18 k-points): from 3.4 min to 7.2 min (both of those: bands at 87 k-points) on 16 vCPUs (Intel Xeon), summing to 17 min.", "BoltzTraP2, band interpolation and Boltzmann transport, 3 runs (44 atoms, 44 bands): from 32 s (148 irreducible k-points) to 62 s (292 irreducible k-points) on 4 vCPUs (AMD EPYC), summing to 2.6 min.", "Together these used 5.6 vCPU-hours."]}}